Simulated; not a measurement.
{"formula": "MgTi4Te8", "space_group": "R-3m", "property": "magnetic ground state among collinear orders", "method": {"name": "r²SCAN+rVV10", "program": "dft", "known_error": "On metals with no moment on V to Ni or in an f shell in our tests, it told rightly whether a magnet has a net moment or is an antiferromagnet in 4 of 7, gave moments to 7 of 18 that have no magnetic order, and made weak magnets' moments several times too large. Its competing phases and elements may have used any of our builds. Put on one zero, their energies agreed within 0.13 meV per atom in nine of ten, but about one magnetic run in fifty ended in another state."}, "notes": ["The moments are spins alone, and a site's is that within a sphere whose radius is about 0.4 of its atom's shortest bond.", "A label such as Ti1 counts that element's sites, in the structure's order.", "The values with spin–orbit coupling rest on a further run, with no atom moved and the spins started along c. All the others leave it out.", "The polarisation is averaged over about 0.1 eV.", "r²SCAN+rVV10 can give a metal moments that are too large, or that the real one lacks, and can choose the wrong order."], "caution": "Some of these results are doubtful; see the notes after them.", "structure": {"cell": {"a": 7.68, "c": 21.069}, "sites": [["Mg", "3a", 0, 0, 0], ["Ti", "3b", 0, 0, 0.5], ["Ti", "9d", 0.5, 0, 0.5], ["Te", "6c", 0, 0, 0.2466], ["Te", "18h", 0.1653, 0.8347, 0.5802]], "relaxed_in": "r²SCAN+rVV10", "starting_structure": "a calculated one from the Alexandria database"}, "values": {"magnetic_order": "ferromagnetic", "kind_of_order_is_decided_in_this_method": false, "net_moment_μB_per_formula_unit": 2.15, "magnetisation_T": 0.07, "site_moments_μB": {"Ti1": 0.76, "Ti2": 0.46, "Te1": -0.06, "Te2": -0.05}, "spin_polarisation_at_fermi_level_percent": 74, "with_spin_orbit": {"sizes_of_spin_moments_μB": {"Ti": {"from": 0.47, "to": 0.76}}, "net_spin_moment_μB_per_formula_unit": 2.17}, "without_it_on_the_same_k_points": {"sizes_of_spin_moments_μB": {"Ti": {"from": 0.48, "to": 0.76}}, "net_spin_moment_μB_per_formula_unit": 2.2}, "list_of_orders": [{"order": "spins opposed in none of the Ti1–Ti2 pairs at 3.84 Å, none at 6.65 Å and all at 7.36 Å", "energy_meV_per_magnetic_atom": -0.4}, {"order": "parallel spins", "energy_meV_per_magnetic_atom": 0}, {"order": "spins opposed in 1/3 of the Ti1–Ti2 pairs at 3.84 Å, 2/3 at 6.65 Å and 5/6 at 7.36 Å (0.2 to 0.7 μB on Ti)", "energy_meV_per_magnetic_atom": 12.5}, {"order": "spins opposed in none of the Ti1–Ti2 pairs at 3.84 Å, all at 6.65 Å and none at 7.36 Å (0.3 to 0.7 μB on only half of the Ti)", "energy_meV_per_magnetic_atom": 12.8}]}, "ground_state": {"method": "r²SCAN+rVV10", "program": "dft", "energy_above_hull_meV_per_atom": 48}, "notes_on_the_results": {"notes": ["By their coarse meshes of k-points, the list's energies can be several meV off.", "The magnetic order is undecided, since the lowest states are too close to rank with confidence. One of them has opposed spins and no net moment, and the values are for another.", "This is the lowest state found from 11 collinear starts. The list's distances and energies, per Ti, are from rougher runs with fewer k-points, on the structure relaxed from parallel spins. With the full k-points, and relaxed only where that promised a gain, the best other state lies 1.1 meV per Ti higher. The list leaves out further states, from +13.0 up."]}}